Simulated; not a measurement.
{"material": "amorphous SiO₂/largely crystalline HfO₂ with an oxide layer of 50% Sr and 50% Zr, at 10.9×10¹⁴ cations/cm²", "family": "thinner and thicker dipole layers between amorphous silica and largely crystalline hafnia", "design": {"dopant": "Zr", "codopant": "Sr", "share": 50, "cations": 12}, "added_cations_1e14_per_cm2": {"Sr": 5.44, "Zr": 5.44}, "method": "Learned potentials made this structure. NEP89 quenched the two films, and PET-MAD relaxed them, and then, with every mass set to 25 u, melted the middle of the stack at 5000 K, held it at 3200 K for 4.5 ps, cooled it to 1400 K in 9 ps and then to 100 K, and relaxed it. r²SCAN at 500 eV (PAW, Γ point, dipole correction) then relaxed it for up to 12 steps, towards 0.12 eV/Å. Atoms tagged 0 stayed where the potentials put them, and those tagged 2 moved as one body. The undoped stacks' and crystalline oxides' values were calculated beforehand in the DFT code, with the same PAW files. A threshold shift is the vacuum step of a blank, which is the same stack with a layer of HfO₂, less this stack's. The blank's layer has as many cations as this one. What HSE06 adds to the blank is taken from a blank with eight. No cell was tested for whether bonds still join the silica to the hafnia.", "check_against_measurements": "At this dose the method failed its check. With La, Al and Y, mean shifts from the blank were 0.37 V off, where predicting no shift gives 0.29, though the three came out in the measured order. From the stack with no layer, which wasn't the check's zero, they were 0.20 V off. The measured values were interpolated or scaled from other doses, and the other elements and quantities are unchecked at this one. Measured with Sr alone, in other stacks: the most negative of five caps of unknown dose (Kirsch et al., Applied Physics Letters, 2008), whose shifts were 0.25 to 0.6 V in size (Sivasubramani et al., VLSI Symposium 2007). No measured shift was compared for Zr.", "limits": "There is no silicon channel, gate metal or fixed charge, and the layer was put at the interface by hand. The potentials have no explicit long-range electrostatics. PET-MAD's energies favour large dipoles more than r²SCAN's do, so it probably exaggerates differences between layers. The slab's free faces can set its gap. The melt's height is fixed by an assumed volume for each oxide, which the added thickness mostly repeats.", "note": "This is one small glass. Its step scatters from glass to glass by 0.6 to 1.2 V, depending on the layer, so only the mean of many is a prediction. A state's shares are as the DFT code divides it among the atoms, and another division would give other shares.", "zero_of_the_shifts": "The blank only adds HfO₂ to HfO₂, which should shift nothing, yet its vacuum step lies 0.41 ± 0.05 V from that of the stack with no layer, for an unknown cause. So the zero of these shifts is unsure by about that much, and those from the blank were mostly more negative than the measured ones.", "threshold_shift_of_all_cells_V": {"mean": -0.906, "standard_error": 0.074, "cells": 127, "mean_from_the_stack_with_no_layer": -0.501}, "r2SCAN": {"vacuum_step_hafnia_less_silica_eV": -0.511, "slab_gap_eV": 4.193, "highest_filled_state_shares": {"Si": 0.0, "O": 0.94, "Hf": 0.05, "Zr": 0.0, "Sr": 0.01}, "lowest_empty_state_shares": {"Si": 0.13, "O": 0.64, "Hf": 0.05, "Zr": 0.06, "Sr": 0.13}, "threshold_shift_V": -1.739, "largest_force_left_eV_per_angstrom": 0.105, "dopants": {"Sr": {"effective_coordination_number": 5.93, "oxygen_bond_angstrom": 2.606, "share_of_its_oxygens_on_Si": 0.39, "share_of_its_oxygens_on_Hf": 0.39}, "Zr": {"effective_coordination_number": 5.41, "oxygen_bond_angstrom": 2.08, "share_of_its_oxygens_on_Si": 0.24, "share_of_its_oxygens_on_Hf": 0.56}}, "Si_O_Si_bridges": 43, "oxygens_on_one_Si": 10, "O_O_bonds": 0}, "structure_from_the_learned_potentials": {"cell_angstrom": [10.5, 10.5, 31.0], "elements": "Si O O O O Si Si O O O Si O Si O O Si Si O Si Si O O O O O O O Si O O Si O O O O O O O Si O Si Si O O Si O Si O O O O Si O O O O Si O O O Si O O Si O O Si O O Si Si Si O Hf Hf O O O O O O O O Hf O Hf O O O O O Hf O Hf O Hf O O O O O Hf Hf O O Hf Hf O O O O O Hf Hf O O O O Hf Hf O O O O Hf Hf O O O O Hf Hf O O Hf Hf O Hf Hf O O O Hf O O Zr O Sr Sr Zr O Zr O O O O O Zr Zr Sr Sr O O Zr O O O Sr O O Sr O O O", "tags": "000001011011011100101010101100101100001101100101011011011110000110100100221222121111112221212121122121112212111222111122122112111222222112212211111111111111111111111111111111", "positions_angstrom": [[2.89, 8.423, 6.066], [7.888, 6.806, 6.414], [8.286, 2.009, 7.393], [9.665, 8.575, 5.918], [4.387, 8.602, 5.491], [9.91, 2.992, 12.913], [6.776, 9.222, 8.948], [4.216, 3.265, 10.088], [8.57, 3.885, 12.808], [8.072, 8.752, 8.084], [9.722, 9.928, 16.961], [0.097, 5.322, 10.785], [1.938, 3.24, 7.133], [7.33, 10.484, 9.801], [0.602, 4.124, 13.154], [9.295, 6.114, 10.178], [1.843, 8.073, 8.607], [3.144, 2.26, 6.654], [0.466, 8.652, 10.954], [1.388, 6.0, 6.608], [6.334, 2.101, 10.805], [4.971, 0.527, 5.901], [1.013, 8.457, 12.474], [1.742, 9.541, 5.709], [8.054, 5.851, 11.185], [8.966, 5.626, 8.603], [9.756, 7.703, 10.418], [7.929, 5.492, 12.825], [0.643, 9.047, 8.066], [0.4, 2.81, 6.829], [0.371, 1.206, 10.415], [2.182, 4.626, 6.37], [3.803, 8.199, 11.94], [8.84, 9.323, 18.256], [7.006, 9.18, 5.656], [5.868, 2.868, 6.345], [1.496, 6.551, 8.14], [10.315, 5.756, 6.311], [2.476, 7.699, 12.762], [6.058, 8.268, 10.139], [8.16, 8.385, 6.49], [6.723, 0.552, 11.208], [3.299, 1.344, 17.054], [10.125, 0.452, 6.438], [8.85, 5.644, 6.979], [1.988, 1.521, 10.38], [0.329, 9.528, 6.528], [1.854, 8.274, 10.171], [4.987, 1.571, 8.405], [7.607, 0.581, 12.514], [2.122, 6.16, 12.462], [9.874, 1.693, 7.41], [5.259, 10.326, 11.457], [4.571, 1.686, 14.53], [2.157, 7.042, 5.631], [8.399, 10.44, 16.061], [5.365, 8.674, 11.614], [2.251, 3.943, 11.3], [0.037, 10.194, 10.887], [5.635, 9.435, 7.821], [4.702, 1.822, 6.812], [6.578, 3.609, 8.707], [3.113, 8.473, 7.683], [1.212, 4.975, 11.901], [0.017, 8.757, 16.178], [1.97, 3.516, 8.718], [2.627, 3.002, 10.09], [10.328, 1.296, 8.895], [8.047, 4.34, 6.515], [5.556, 2.634, 9.491], [7.188, 3.207, 7.237], [5.518, 9.542, 6.208], [3.511, 2.108, 23.682], [0.01, 0.637, 25.075], [1.854, 7.432, 20.182], [7.007, 2.107, 23.686], [5.256, 4.595, 25.451], [5.262, 7.036, 25.502], [5.237, 8.634, 21.782], [5.263, 9.844, 25.448], [9.941, 1.073, 20.385], [8.988, 6.108, 21.375], [1.767, 6.038, 21.677], [3.476, 10.146, 21.378], [4.348, 4.138, 16.429], [0.135, 10.039, 21.378], [0.008, 4.635, 23.494], [0.005, 7.359, 23.689], [0.016, 9.886, 23.49], [3.742, 0.918, 19.757], [1.763, 9.841, 25.445], [5.217, 7.386, 19.86], [3.508, 4.636, 23.496], [3.519, 4.758, 21.423], [0.009, 2.11, 23.688], [7.163, 5.162, 21.388], [1.058, 5.844, 15.853], [3.509, 7.356, 23.692], [8.757, 4.595, 25.45], [0.253, 8.708, 19.852], [7.013, 7.354, 23.683], [0.264, 5.265, 17.716], [0.12, 4.817, 21.34], [1.79, 3.524, 21.726], [1.763, 1.783, 25.498], [3.512, 0.637, 25.073], [5.352, 2.216, 20.263], [8.755, 7.039, 25.509], [7.219, 1.032, 20.236], [8.672, 9.073, 21.645], [8.825, 3.518, 21.834], [3.515, 9.881, 23.491], [7.009, 5.889, 25.078], [8.757, 3.225, 23.977], [3.449, 8.813, 19.694], [0.28, 6.179, 19.666], [5.319, 5.964, 21.454], [8.321, 1.871, 18.046], [7.008, 0.639, 25.077], [8.758, 8.475, 23.974], [5.675, 1.658, 18.266], [1.756, 4.591, 25.45], [8.763, 9.848, 25.442], [3.476, 6.193, 19.926], [8.691, 2.536, 19.955], [1.758, 8.472, 23.974], [9.711, 3.934, 16.529], [10.214, 3.797, 19.502], [3.938, 3.716, 19.607], [5.257, 1.788, 25.504], [5.258, 3.227, 23.976], [5.262, 8.473, 23.975], [1.753, 7.034, 25.504], [7.01, 9.885, 23.493], [0.004, 5.887, 25.08], [6.78, 9.91, 21.378], [5.114, 3.424, 21.907], [1.76, 3.225, 23.974], [3.506, 5.887, 25.081], [1.865, 8.676, 21.859], [8.757, 1.788, 25.503], [7.01, 4.632, 23.495], [9.077, 7.422, 19.56], [6.945, 3.745, 19.972], [0.059, 0.81, 17.073], [1.73, 7.719, 16.142], [5.179, 6.478, 18.044], [6.3, 2.806, 13.256], [8.456, 9.011, 13.7], [7.155, 0.155, 18.039], [6.503, 5.152, 13.463], [5.046, 2.26, 16.339], [7.163, 6.924, 20.015], [1.878, 4.033, 17.767], [2.017, 6.769, 17.97], [6.073, 9.373, 19.339], [9.974, 2.077, 14.229], [9.008, 2.134, 16.118], [4.058, 10.272, 18.008], [1.843, 3.46, 15.391], [7.485, 5.409, 16.017], [5.234, 0.735, 21.739], [2.745, 7.955, 14.32], [3.636, 5.131, 18.076], [7.096, 2.765, 15.687], [10.196, 2.214, 11.495], [5.68, 10.274, 16.667], [4.539, 9.72, 14.581], [8.696, 6.537, 13.767], [3.168, 9.02, 16.741], [1.626, 2.101, 19.318], [1.793, 0.661, 21.436], [9.022, 6.433, 17.831], [6.215, 8.43, 12.943]]}, "structure_after_r2SCAN": {"cell_angstrom": [10.5, 10.5, 31.0], "elements": "Si O O O O Si Si O O O Si O Si O O Si Si O Si Si O O O O O O O Si O O Si O O O O O O O Si O Si Si O O Si O Si O O O O Si O O O O Si O O O Si O O Si O O Si O O Si Si Si O Hf Hf O O O O O O O O Hf O Hf O O O O O Hf O Hf O Hf O O O O O Hf Hf O O Hf Hf O O O O O Hf Hf O O O O Hf Hf O O O O Hf Hf O O O O Hf Hf O O Hf Hf O Hf Hf O O O Hf O O Zr O Sr Sr Zr O Zr O O O O O Zr Zr Sr Sr O O Zr O O O Sr O O Sr O O O", "tags": "000001011011011100101010101100101100001101100101011011011110000110100100221222121111112221212121122121112212111222111122122112111222222112212211111111111111111111111111111111", "positions_angstrom": [[2.89, 8.423, 6.066], [7.888, 6.806, 6.414], [8.286, 2.009, 7.393], [9.665, 8.575, 5.918], [4.387, 8.602, 5.491], [9.873, 3.02, 12.829], [6.776, 9.222, 8.948], [4.211, 3.259, 10.087], [8.517, 3.888, 12.744], [8.072, 8.752, 8.084], [9.652, 9.974, 16.716], [0.118, 5.287, 10.696], [1.938, 3.24, 7.133], [7.338, 10.481, 9.789], [0.535, 4.173, 13.095], [9.313, 6.113, 10.163], [1.843, 8.073, 8.607], [3.144, 2.26, 6.654], [0.493, 8.643, 10.963], [1.388, 6.0, 6.608], [6.331, 2.082, 10.776], [4.971, 0.527, 5.901], [1.073, 8.41, 12.464], [1.742, 9.541, 5.709], [8.063, 5.858, 11.145], [8.966, 5.626, 8.603], [9.789, 7.694, 10.42], [7.919, 5.517, 12.787], [0.643, 9.047, 8.066], [0.4, 2.81, 6.829], [0.378, 1.188, 10.404], [2.182, 4.626, 6.37], [3.843, 8.157, 11.838], [8.791, 9.37, 18.019], [7.006, 9.18, 5.656], [5.868, 2.868, 6.345], [1.496, 6.551, 8.14], [10.315, 5.756, 6.311], [2.54, 7.624, 12.668], [6.092, 8.236, 10.1], [8.16, 8.385, 6.49], [6.73, 0.542, 11.199], [3.194, 1.452, 16.846], [10.125, 0.452, 6.438], [8.85, 5.644, 6.979], [2.004, 1.464, 10.331], [0.329, 9.528, 6.528], [1.873, 8.3, 10.159], [4.987, 1.571, 8.405], [7.609, 0.592, 12.5], [2.187, 6.114, 12.275], [9.874, 1.693, 7.41], [5.275, 10.294, 11.418], [4.454, 1.726, 14.317], [2.157, 7.042, 5.631], [8.289, 10.478, 15.858], [5.402, 8.639, 11.565], [2.212, 3.827, 11.322], [0.058, 10.186, 10.916], [5.635, 9.435, 7.821], [4.702, 1.822, 6.812], [6.578, 3.609, 8.707], [3.113, 8.473, 7.683], [1.206, 4.941, 11.835], [-0.11, 8.807, 15.863], [1.97, 3.516, 8.718], [2.625, 2.957, 10.077], [10.328, 1.296, 8.895], [8.047, 4.34, 6.515], [5.553, 2.635, 9.484], [7.188, 3.207, 7.237], [5.518, 9.542, 6.208], [3.476, 2.134, 23.394], [-0.024, 0.664, 24.787], [1.818, 7.477, 19.893], [6.972, 2.133, 23.399], [5.221, 4.621, 25.164], [5.227, 7.062, 25.215], [5.194, 8.665, 21.496], [5.228, 9.87, 25.16], [9.9, 1.123, 20.136], [8.949, 6.153, 21.124], [1.734, 6.076, 21.39], [3.439, 10.176, 21.109], [4.306, 4.188, 16.182], [0.099, 10.077, 21.097], [-0.027, 4.662, 23.207], [-0.03, 7.385, 23.402], [-0.019, 9.913, 23.203], [3.693, 0.968, 19.509], [1.729, 9.868, 25.158], [5.191, 7.414, 19.586], [3.473, 4.662, 23.209], [3.483, 4.804, 21.14], [-0.026, 2.136, 23.401], [7.123, 5.194, 21.115], [0.972, 5.877, 15.623], [3.474, 7.383, 23.404], [8.722, 4.621, 25.163], [0.238, 8.771, 19.555], [6.978, 7.381, 23.396], [0.16, 5.312, 17.448], [0.079, 4.866, 21.066], [1.75, 3.562, 21.429], [1.728, 1.809, 25.211], [3.477, 0.663, 24.786], [5.31, 2.254, 20.001], [8.72, 7.066, 25.222], [7.174, 1.076, 19.98], [8.636, 9.089, 21.323], [8.775, 3.556, 21.555], [3.48, 9.908, 23.204], [6.974, 5.915, 24.791], [8.722, 3.251, 23.689], [3.419, 8.858, 19.404], [0.23, 6.236, 19.4], [5.279, 6.001, 21.175], [8.247, 1.887, 17.807], [6.973, 0.666, 24.79], [8.724, 8.501, 23.687], [5.613, 1.682, 18.005], [1.722, 4.618, 25.163], [8.728, 9.874, 25.155], [3.446, 6.242, 19.641], [8.648, 2.577, 19.695], [1.724, 8.499, 23.687], [9.615, 3.952, 16.333], [10.151, 3.849, 19.233], [3.906, 3.765, 19.324], [5.222, 1.814, 25.217], [5.223, 3.253, 23.689], [5.227, 8.499, 23.688], [1.718, 7.06, 25.217], [6.975, 9.911, 23.206], [-0.031, 5.914, 24.792], [6.737, 9.945, 21.101], [5.083, 3.466, 21.623], [1.725, 3.251, 23.687], [3.471, 5.913, 24.794], [1.833, 8.705, 21.572], [8.722, 1.814, 25.216], [6.975, 4.659, 23.208], [9.038, 7.481, 19.335], [6.901, 3.789, 19.683], [-0.02, 0.858, 16.801], [1.628, 7.754, 15.903], [5.171, 6.499, 17.746], [6.174, 2.912, 13.114], [8.474, 8.997, 13.689], [7.078, 0.172, 17.792], [6.467, 5.226, 13.386], [4.957, 2.301, 16.12], [7.123, 6.942, 19.748], [1.811, 4.109, 17.55], [1.982, 6.849, 17.706], [6.044, 9.391, 19.085], [10.006, 2.057, 14.1], [8.883, 2.185, 15.901], [3.951, 10.328, 17.763], [1.75, 3.268, 15.295], [7.182, 5.496, 15.977], [5.195, 0.764, 21.472], [2.857, 7.816, 14.217], [3.561, 5.187, 17.81], [6.976, 2.798, 15.482], [10.186, 2.245, 11.414], [5.568, 10.295, 16.437], [4.479, 9.757, 14.372], [8.702, 6.552, 13.708], [2.974, 9.17, 16.49], [1.592, 2.18, 19.124], [1.754, 0.688, 21.178], [8.946, 6.497, 17.594], [6.238, 8.408, 12.896]]}, "run_times": ["melt and quench of 2 cells with the learned potential PET-MAD, 64 runs (174 atoms): 2,868 to 5,263 s each on 4 vCPUs (AMD EPYC, Intel Xeon).", "r²SCAN relaxation, 127 runs (174 atoms): 126 to 1,047 s each on 16 vCPUs (AMD EPYC, Intel Xeon).", "HSE06 single point, 4 runs (174 atoms): 421 to 773 s each on 16 vCPUs (AMD EPYC)."]}